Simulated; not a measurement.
{"material": "amorphous SiO₂/largely crystalline HfO₂ with an oxide layer of Th", "family": "dipole layers between amorphous silica and largely crystalline hafnia", "design": {"dopant": "Th", "codopant": null, "share": 50}, "added_cations_1e14_per_cm2": {"Th": 7.26}, "method": "Learned potentials made this structure. NEP89 quenched the two films, and PET-MAD relaxed them, and then, with every mass set to 25 u, melted the middle of the stack at 5000 K, held it at 3200 K for 4.5 ps, cooled it to 1400 K in 9 ps and then to 100 K, and relaxed it. r²SCAN at 500 eV (PAW, Γ point, dipole correction) then relaxed it for up to 12 steps, towards 0.12 eV/Å. Atoms tagged 0 stayed where the potentials put them, and those tagged 2 moved as one body. The undoped stacks' and crystalline oxides' values were calculated beforehand in the DFT code, with the same PAW files. A threshold shift is the vacuum step of a blank, which is the same stack with a layer of HfO₂, less this stack's.", "check_against_measurements": "This method missed its check: for six elements, differences between mean shifts were 0.32 V off, where 0.25 was allowed and predicting no change gives 0.44. That supports a large change's direction, and not its size. The other quantities are unchecked. No measured shift was compared for Th.", "limits": "There is no silicon channel, gate metal or fixed charge, and the layer was put at the interface by hand. The potentials have no explicit long-range electrostatics. PET-MAD's energies favour large dipoles more than r²SCAN's do, so it probably exaggerates differences between layers. The slab's free faces can set its gap. The melt's height is fixed by an assumed volume for each oxide, which the added thickness mostly repeats.", "note": "This is one small glass. Its step scatters from glass to glass by 0.6 to 1.2 V, depending on the layer, so only the mean of many is a prediction. A state's shares are as the DFT code divides it among the atoms, and another division would give other shares.", "zero_of_the_shifts": "The blank only adds HfO₂ to HfO₂, which should shift nothing, yet its vacuum step lies 0.26 ± 0.05 V from that of the stack with no layer, for an unknown cause. So the zero of these shifts is unsure by about that much, and those from the blank were mostly more negative than the measured ones.", "threshold_shift_of_all_cells_V": {"mean": -0.469, "standard_error": 0.066, "cells": 127, "mean_from_the_stack_with_no_layer": -0.197}, "r2SCAN": {"vacuum_step_hafnia_less_silica_eV": -1.94, "slab_gap_eV": 3.988, "highest_filled_state_shares": {"Si": 0.0, "O": 0.93, "Hf": 0.01, "Th": 0.06}, "lowest_empty_state_shares": {"Si": 0.0, "O": 0.39, "Hf": 0.6, "Th": 0.0}, "threshold_shift_V": 0.535, "largest_force_left_eV_per_angstrom": 0.107, "dopants": {"Th": {"effective_coordination_number": 5.49, "oxygen_bond_angstrom": 2.334, "share_of_its_oxygens_on_Si": 0.47, "share_of_its_oxygens_on_Hf": 0.4}}, "Si_O_Si_bridges": 42, "oxygens_on_one_Si": 12, "O_O_bonds": 0}, "structure_from_the_learned_potentials": {"cell_angstrom": [10.5, 10.5, 29.0], "elements": "Si O Si O O Si Si O Si O O O O Si O Si O O O O Si O Si O O Si Si Si O O O O Si O O Si O O O Si O O O Si O Si O O O O O O O Si Si O O O O O O O Si Si Si O Si O O Si O O O Hf O O O Hf Hf O Hf O O O O O O O O O O Hf O O O Hf O O O Hf O O O O O Hf O O O Hf O Hf O Hf Hf O Hf O O O O O Hf Hf O Hf Hf O O O Hf O Hf Hf O O Hf O O O Hf O Hf Hf O O O O O O O Th O O Th Th O O O Th Th O O Th Th Th O O", "tags": "000011000110111111111010000111101010110101001101010011001110000000001100122111212212122122211111112122112221221221221211122211112212211221222111111111111111111111111111", "positions_angstrom": [[4.75, 7.036, 8.382], [2.42, 5.132, 5.636], [0.911, 1.338, 5.901], [9.968, 1.146, 5.132], [5.392, 0.28, 12.04], [7.396, 5.728, 9.047], [4.015, 5.354, 6.014], [6.361, 6.863, 8.592], [9.177, 10.267, 5.565], [10.06, 8.008, 9.298], [4.136, 9.017, 13.802], [8.077, 5.046, 7.734], [2.978, 0.828, 13.006], [3.028, 8.012, 10.619], [6.649, 4.5, 9.794], [4.0, 10.081, 12.628], [2.854, 4.556, 10.233], [7.862, 6.619, 14.645], [4.634, 1.074, 9.47], [2.043, 8.591, 9.472], [1.534, 4.668, 9.227], [4.184, 5.686, 7.622], [1.288, 0.757, 13.22], [8.884, 2.545, 7.847], [4.571, 6.675, 5.226], [6.017, 2.934, 5.989], [1.333, 4.062, 6.23], [5.702, 1.261, 10.74], [1.022, 9.888, 14.026], [9.09, 8.381, 16.387], [3.336, 9.364, 11.378], [9.097, 10.41, 7.205], [9.351, 7.653, 10.698], [2.568, 8.235, 5.245], [0.294, 4.281, 10.218], [8.727, 3.839, 6.873], [0.354, 0.69, 11.906], [6.937, 1.075, 9.642], [7.56, 3.459, 5.784], [7.794, 8.004, 15.458], [10.188, 4.301, 6.236], [4.973, 5.192, 11.706], [1.618, 2.688, 5.395], [0.97, 7.788, 8.598], [1.409, 6.226, 8.734], [9.401, 0.26, 11.206], [4.386, 8.223, 7.322], [10.102, 6.816, 11.863], [6.209, 0.022, 7.24], [9.668, 0.734, 9.653], [0.701, 8.116, 7.063], [10.209, 9.089, 5.044], [9.02, 9.149, 11.261], [3.348, 5.238, 11.633], [6.171, 10.5, 5.61], [0.667, 1.459, 7.5], [8.27, 6.501, 10.192], [2.699, 6.792, 11.669], [4.281, 7.376, 9.851], [5.818, 1.536, 5.149], [7.659, 10.104, 5.035], [1.819, 3.884, 7.751], [4.148, 8.184, 5.699], [5.887, 1.155, 8.35], [1.2, 8.951, 5.759], [4.926, 4.071, 5.596], [9.696, 1.158, 8.091], [5.078, 9.391, 5.109], [8.859, 2.918, 14.043], [6.251, 4.26, 11.345], [1.77, 10.483, 5.77], [5.759, 2.565, 7.559], [6.695, 7.804, 20.053], [4.275, 2.58, 23.541], [0.275, 9.584, 21.953], [6.648, 4.317, 20.352], [1.358, 2.667, 18.265], [5.282, 9.58, 19.774], [6.941, 7.83, 22.438], [4.562, 6.484, 15.207], [4.278, 6.079, 23.54], [3.132, 0.831, 23.963], [2.648, 0.631, 16.421], [5.574, 7.829, 23.91], [10.355, 1.083, 16.445], [0.277, 6.082, 21.952], [5.525, 9.583, 21.954], [7.064, 9.28, 14.772], [0.322, 4.33, 23.907], [8.051, 2.58, 22.149], [8.053, 6.081, 22.147], [2.687, 4.354, 18.436], [8.306, 4.176, 16.66], [9.101, 9.946, 18.679], [4.111, 4.289, 19.958], [5.258, 5.993, 19.746], [9.421, 7.904, 20.074], [9.084, 2.331, 18.75], [8.381, 4.331, 23.96], [10.441, 6.131, 19.809], [5.522, 2.582, 21.954], [3.133, 7.831, 23.962], [1.17, 0.867, 20.212], [1.441, 7.836, 20.255], [0.272, 2.579, 21.95], [9.527, 2.579, 23.537], [3.131, 4.331, 23.965], [3.936, 9.488, 18.131], [5.573, 4.33, 23.91], [9.529, 9.58, 23.541], [6.648, 0.812, 20.244], [9.526, 6.079, 23.538], [0.325, 0.832, 23.91], [7.935, 4.259, 18.681], [1.69, 4.331, 22.437], [2.803, 9.582, 22.15], [2.662, 0.914, 18.424], [5.525, 6.08, 21.953], [6.545, 9.709, 18.147], [9.441, 4.39, 20.115], [1.273, 6.073, 18.279], [8.383, 0.832, 23.965], [4.277, 9.581, 23.539], [6.94, 0.831, 22.439], [6.297, 5.405, 18.095], [0.145, 9.496, 19.91], [8.027, 8.082, 18.49], [6.553, 2.628, 18.317], [2.8, 2.582, 22.152], [2.804, 6.08, 22.15], [5.25, 2.543, 19.812], [5.573, 0.832, 23.912], [1.69, 0.83, 22.435], [2.685, 7.747, 18.516], [4.168, 7.799, 19.991], [8.052, 9.581, 22.156], [1.692, 7.831, 22.436], [4.062, 0.804, 19.942], [8.383, 7.828, 23.964], [0.324, 7.832, 23.908], [6.939, 4.331, 22.436], [1.473, 4.357, 20.243], [7.707, 0.954, 18.123], [0.17, 2.75, 19.884], [6.73, 7.59, 16.708], [1.214, 2.111, 14.132], [5.772, 2.69, 11.509], [8.821, 6.185, 18.461], [0.317, 5.026, 14.338], [2.446, 7.956, 16.366], [1.391, 9.556, 18.336], [3.55, 2.297, 15.125], [3.868, 2.571, 18.063], [5.073, 0.659, 15.101], [2.404, 6.034, 14.849], [0.559, 9.639, 16.132], [2.556, 4.245, 16.217], [7.541, 4.529, 12.265], [7.746, 1.214, 16.183], [4.852, 9.027, 15.892], [9.768, 4.694, 12.302], [8.256, 0.95, 12.116], [3.817, 6.085, 18.175], [7.148, 1.317, 14.095], [10.15, 3.153, 15.74], [6.407, 5.242, 15.732], [5.559, 3.287, 14.818], [2.844, 4.656, 13.068]]}, "structure_after_r2SCAN": {"cell_angstrom": [10.5, 10.5, 29.0], "elements": "Si O Si O O Si Si O Si O O O O Si O Si O O O O Si O Si O O Si Si Si O O O O Si O O Si O O O Si O O O Si O Si O O O O O O O Si Si O O O O O O O Si Si Si O Si O O Si O O O Hf O O O Hf Hf O Hf O O O O O O O O O O Hf O O O Hf O O O Hf O O O O O Hf O O O Hf O Hf O Hf Hf O Hf O O O O O Hf Hf O Hf Hf O O O Hf O Hf Hf O O Hf O O O Hf O Hf Hf O O O O O O O Th O O Th Th O O O Th Th O O Th Th Th O O", "tags": "000011000110111111111010000111101010110101001101010011001110000000001100122111212212122122211111112122112221221221221211122211112212211221222111111111111111111111111111", "positions_angstrom": [[4.75, 7.036, 8.382], [2.42, 5.132, 5.636], [0.911, 1.338, 5.901], [9.968, 1.146, 5.132], [5.53, 0.302, 11.947], [7.456, 5.774, 9.056], [4.015, 5.354, 6.014], [6.361, 6.863, 8.592], [9.177, 10.267, 5.565], [10.032, 8.077, 9.226], [4.099, 9.15, 13.626], [8.077, 5.046, 7.734], [3.105, 1.021, 12.646], [3.041, 8.009, 10.623], [6.858, 4.507, 9.882], [4.074, 10.198, 12.437], [2.806, 4.569, 10.19], [8.057, 6.972, 14.112], [4.657, 1.118, 9.479], [2.012, 8.567, 9.517], [1.487, 4.667, 9.192], [4.184, 5.686, 7.622], [1.44, 0.912, 12.926], [8.884, 2.545, 7.847], [4.571, 6.675, 5.226], [6.017, 2.934, 5.989], [1.333, 4.062, 6.23], [5.779, 1.32, 10.687], [1.248, 9.956, 13.591], [9.162, 8.635, 16.016], [3.481, 9.406, 11.202], [9.097, 10.41, 7.205], [9.424, 7.743, 10.672], [2.568, 8.235, 5.245], [0.237, 4.282, 10.148], [8.727, 3.839, 6.873], [0.405, 0.907, 11.704], [6.986, 1.129, 9.587], [7.56, 3.459, 5.784], [7.914, 8.295, 15.007], [10.188, 4.301, 6.236], [4.969, 5.263, 11.529], [1.618, 2.688, 5.395], [0.97, 7.788, 8.598], [1.372, 6.225, 8.716], [9.461, 0.326, 11.145], [4.386, 8.223, 7.322], [10.294, 6.919, 11.741], [6.209, 0.022, 7.24], [9.672, 0.697, 9.597], [0.701, 8.116, 7.063], [10.209, 9.089, 5.044], [9.118, 9.22, 11.292], [3.36, 5.219, 11.553], [6.171, 10.5, 5.61], [0.667, 1.459, 7.5], [8.314, 6.568, 10.223], [2.748, 6.802, 11.735], [4.234, 7.298, 9.84], [5.818, 1.536, 5.149], [7.659, 10.104, 5.035], [1.819, 3.884, 7.751], [4.148, 8.184, 5.699], [5.887, 1.155, 8.35], [1.2, 8.951, 5.759], [4.926, 4.071, 5.596], [9.696, 1.158, 8.091], [5.078, 9.391, 5.109], [9.093, 3.071, 13.698], [6.267, 4.331, 11.373], [1.77, 10.483, 5.77], [5.759, 2.565, 7.559], [6.707, 8.032, 19.599], [4.265, 2.796, 23.077], [0.265, 9.8, 21.489], [6.652, 4.543, 19.888], [1.332, 2.915, 17.79], [5.29, 9.788, 19.344], [6.931, 8.046, 21.974], [4.628, 6.601, 14.798], [4.268, 6.295, 23.076], [3.122, 1.047, 23.499], [2.713, 0.771, 16.04], [5.564, 8.045, 23.446], [10.485, 1.15, 16.144], [0.267, 6.298, 21.488], [5.516, 9.799, 21.49], [7.179, 9.598, 14.4], [0.312, 4.546, 23.443], [8.041, 2.796, 21.685], [8.044, 6.297, 21.683], [2.695, 4.578, 18.0], [8.353, 4.417, 16.193], [9.042, 10.173, 18.338], [4.123, 4.497, 19.505], [5.291, 6.196, 19.264], [9.431, 8.102, 19.613], [9.1, 2.567, 18.261], [8.372, 4.546, 23.496], [10.44, 6.335, 19.349], [5.513, 2.798, 21.49], [3.123, 8.047, 23.498], [1.166, 1.088, 19.751], [1.434, 8.037, 19.834], [0.262, 2.795, 21.486], [9.517, 2.795, 23.073], [3.121, 4.547, 23.501], [3.922, 9.7, 17.774], [5.563, 4.545, 23.446], [9.52, 9.795, 23.077], [6.656, 1.02, 19.795], [9.516, 6.295, 23.074], [0.315, 1.047, 23.446], [7.921, 4.498, 18.182], [1.68, 4.547, 21.973], [2.793, 9.797, 21.686], [2.652, 1.098, 18.012], [5.516, 6.296, 21.489], [6.516, 9.912, 17.66], [9.433, 4.603, 19.635], [1.284, 6.278, 17.842], [8.374, 1.048, 23.501], [4.267, 9.797, 23.075], [6.93, 1.046, 21.975], [6.317, 5.655, 17.604], [0.126, 9.708, 19.462], [8.046, 8.289, 18.03], [6.542, 2.841, 17.869], [2.79, 2.797, 21.688], [2.794, 6.295, 21.686], [5.236, 2.762, 19.351], [5.563, 1.048, 23.448], [1.68, 1.046, 21.971], [2.697, 7.944, 18.144], [4.184, 8.004, 19.588], [8.042, 9.797, 21.692], [1.682, 8.046, 21.972], [4.064, 1.021, 19.526], [8.373, 8.044, 23.5], [0.314, 8.048, 23.444], [6.929, 4.546, 21.972], [1.468, 4.564, 19.802], [7.715, 1.17, 17.731], [0.163, 2.975, 19.42], [6.829, 7.791, 16.198], [1.34, 2.193, 13.92], [5.835, 2.736, 11.5], [8.848, 6.408, 17.997], [0.401, 5.162, 14.105], [2.514, 8.142, 16.003], [1.392, 9.724, 17.926], [3.623, 2.549, 14.84], [3.853, 2.754, 17.635], [5.14, 0.857, 14.806], [2.465, 6.267, 14.496], [0.715, 9.756, 15.689], [2.579, 4.453, 15.869], [7.347, 4.692, 12.497], [7.94, 1.509, 15.844], [4.948, 9.255, 15.625], [9.714, 4.819, 12.21], [8.288, 1.061, 11.946], [3.828, 6.304, 17.763], [7.17, 1.585, 13.82], [10.252, 3.233, 15.521], [6.574, 5.477, 15.097], [5.648, 3.475, 14.511], [2.97, 4.555, 12.974]]}, "run_times": ["melt and quench of 2 cells with the learned potential PET-MAD, 64 runs (168 atoms): 2,776 to 5,001 s each on 4 vCPUs (AMD EPYC, Intel Xeon).", "r²SCAN relaxation, 127 runs (168 atoms): 162 to 802 s each on 16 vCPUs (AMD EPYC, Intel Xeon).", "HSE06 single point, 4 runs (168 atoms): 509 to 933 s each on 16 vCPUs (AMD EPYC, Intel Xeon)."]}